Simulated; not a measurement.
{"property": "core-level binding energies and their shifts (XPS)", "surface": "Ru(0001), with a full layer of H in fcc hollows", "species": "S (sulfur atom), adsorbed whole. It is bonded to 3 Ru of the surface, in a hollow with an atom of the next layer beneath it. Within the slab 3 Ru–H bonds formed.", "structure_from": "r²SCAN+rVV10 in our DFT code relaxed it, after a search with a learned potential. It's the lowest structure found in which the adsorbate stays whole, and its reactions, which may lead lower, weren't searched for. In that functional it lies at -4.34 eV from the clean slab and the free adsorbate.", "series": ["Core levels after adsorption of single atoms on Ru(0001), with a full layer of H in fcc hollows, changing the element", "Core levels after adsorption of S on Ru(0001), changing how the surface is ended"], "slab": "The slab was cut from the bulk crystal, with 4 atomic layers. The lowest 2 are held at the bulk's places. Here its cell has 64 Ru, 16 H and S in all, on 1.01 nm², which makes 0.99 of the added species per nm².", "definition": "A binding energy is the energy that takes one electron out of that atom's core shell, with the other electrons relaxed and the nuclei held, as in the main line of an X-ray photoelectron spectrum (XPS). It counts from the Fermi level. For a shift from a gas, the clean face's work function is added. A shift is this line less the other, so that a positive one is a higher binding energy. Its initial-state part is the change in the depth of the shell's Kohn–Sham level without a hole, and its final-state part is the rest, which is negative where the hole is better screened. Satellites, multiplets and vibrations are left out.", "method": "Plane-wave PAW DFT in VASP 6.6.1, in r²SCAN, RPBE and PBEsol, all on that one structure, with a cutoff of 450 eV, real-space projectors, Gaussian smearing of 0.15 eV, a shifted 3×3 mesh, and the Coulomb kernel cut off across the vacuum. The PAW files are Ru, H and S_GW. Each energy is the difference of two self-consistent total energies, with and without the hole (ΔSCF). The hole is spherical and has no spin, and the rest of the core is frozen. The runs have no spin. The electron goes to the Fermi level. Our own classical correction, for a charge and its mirror image with the calculated dipole, takes out the repulsion of the hole's periodic images. Charges are Bader's, from critic2, and count the hole's own. They're only a rough guide to a shift, since a hole makes its atom's basin swell, and the border between two atoms of one element moves easily. So a species' gain of Bader electrons overstates what the hole draws from the slab, most of all where its atom is bonded to the surface. A bond here is a distance within about 0.4 Å of the sum of two covalent radii.", "scale": "The calculation gives only differences, so each functional is made to match one measured line of each element, which no shift depends on: S 2p3/2 at 170.2 eV in H2S gas (as given by Jolly, 1980); Ru 3d5/2 at 280 eV from the Fermi level in ruthenium (as given by the X-Ray Data Booklet).", "known_errors": "Our lab check was on faces of metals, clean and with atoms or small molecules. r²SCAN missed 19 measured shifts of the substrate's own top atoms by 0.07 eV on average, or 20% of their mean size (RPBE by 0.06 eV and PBEsol by 0.06 eV), and by 0.1 at most, and had the right sign in 15 of the 15 of 0.2 eV or more. It missed 34 binding energies by 0.20 eV on average, or 0.05% (RPBE by 0.26 eV and PBEsol by 0.27 eV), and by 0.7 at most. In a change of those from one species or surface to another it missed by 0.29 eV, or 23% of the changes' mean size. That met our own marks. On the molecules by which we chose the PAW files, r²SCAN's shifts differed on average from those of all-electron PySCF, whose whole core relaxes, by 0.29 eV for S (6%; 6 molecules; 0.05 eV in the final-state part alone) and 0.34 eV for Ru (5%; 3 molecules; 0.07 eV in the final-state part alone). In tests on Al, Cu or Ru, a line moved by 0.02 eV on average and 0.07 at most with the holes twice as far apart, at the same coverage (6 holes, in PBEsol); by 0.01 eV on average and 0.02 at most with a finer k-mesh (6 holes, in PBEsol); by 0.04 eV on average and 0.14 at most with a cutoff of 600 eV and exact projectors (6 holes, in r²SCAN). At the top of a tall species the holes' distance moved one by 0.11 eV. No thicker slab of a metal was tested. No shift of a surface species from a free molecule was checked against measurements, and such a one also has the error of the face's vacuum level. The lines are for this coverage, and include the field of the species in the other cells. In three PBEsol tests outside metals, a quarter of the coverage moved a line by 0.14 to 0.37 eV, or 14 to 27% of the species' change to the vacuum level. A line also depends on its structure: bonds 0.02 Å shorter moved one molecule's Hf 4f by 0.22 eV.", "substrate": {"about": "Its own lines are of a hole in a supercell of 96 atoms of the bulk crystal, at the slab's calculated lattice. The scales' crystals have lattices of their own, so even a pure metal's line can differ a little from the one that sets its scale.", "binding_energy_eV": {"Ru 3d5/2": {"r²SCAN": 279.99, "RPBE": 280.0, "PBEsol": 279.99}}, "clean_face's_work_function_eV": {"r²SCAN": 5.0, "RPBE": 4.84, "PBEsol": 5.03}, "work_function_with_the_species_in_r²SCAN_eV": 4.99}, "lines": [{"line": "S 2p3/2", "atom": "S1", "which_is": "S, bonded to 3 Ru of the surface", "atoms_like_it_with_itself": 1, "bond_lengths_ang": {"surface Ru": [2.3, 2.3, 2.3]}, "height_over_the_clean_face's_outermost_heavy_atom_ang": 1.8, "binding_energy_eV": {"r²SCAN": 161.52, "RPBE": 161.64, "PBEsol": 161.77}, "shifts": [{"from": "free H2S's S bonded to 2 H", "eV": {"r²SCAN": -3.68, "RPBE": -3.72, "PBEsol": -3.41}, "initial-state_part_in_r²SCAN_eV": 1.04, "final-state_part_in_r²SCAN_eV": -4.72}], "in_r²SCAN": {"bader_charge_without_and_with_the_hole_e": [-0.33, -0.36], "species'_gain_of_bader_electrons_with_the_hole": 1.03, "correction_for_the_hole's_images_already_included_eV": 0.0}}, {"line": "Ru 3d5/2", "atom": "Ru2", "which_is": "surface Ru bonded to 3 H and 9 Ru, and to S of the species", "atoms_like_it_with_itself": 3, "bond_lengths_ang": {"H": [1.82, 1.83, 1.91], "Ru": "2.69 to 2.75", "species S": [2.3]}, "height_over_the_clean_face's_outermost_heavy_atom_ang": 0.1, "binding_energy_eV": {"r²SCAN": 279.93, "RPBE": 279.94, "PBEsol": 279.9}, "shifts": [{"from": "the substrate's own line", "eV": {"r²SCAN": -0.06, "RPBE": -0.06, "PBEsol": -0.09}, "initial-state_part_in_r²SCAN_eV": -0.07, "final-state_part_in_r²SCAN_eV": 0.01}], "in_r²SCAN": {"bader_charge_without_and_with_the_hole_e": [0.23, -0.09], "correction_for_the_hole's_images_already_included_eV": 0.0}}, {"line": "Ru 3d5/2", "atom": "Ru3", "which_is": "surface Ru bonded to H and 12 Ru", "atoms_like_it_with_itself": 3, "bond_lengths_ang": {"H": [1.95], "Ru": "2.59 to 2.75"}, "height_over_the_clean_face's_outermost_heavy_atom_ang": -2.1, "binding_energy_eV": {"r²SCAN": 280.06, "RPBE": 280.06, "PBEsol": 280.05}, "shifts": [{"from": "the substrate's own line", "eV": {"r²SCAN": 0.06, "RPBE": 0.06, "PBEsol": 0.06}, "initial-state_part_in_r²SCAN_eV": 0.08, "final-state_part_in_r²SCAN_eV": -0.02}], "in_r²SCAN": {"bader_charge_without_and_with_the_hole_e": [0.04, -0.26], "correction_for_the_hole's_images_already_included_eV": 0.0}}], "agreement_of_the_functionals": {"shifts_whose_sign_they_agree_on": 1, "shifts_whose_sign_they_disagree_on": 0, "other_shifts_within_0.1_eV_of_zero_in_one_or_more": 2, "their_mean_span": "0.12 eV, or 9% of the shifts' mean size"}, "clean_face's_top_atoms'_binding_energies_in_r²SCAN_eV": ["Ru bonded to 3 H and 9 Ru, 0.0 Å deep: 279.77", "Ru bonded to 12 Ru, 2.1 Å deep: 280.10"], "structure": {"about": "In Å, with z along the outward normal. The atoms with lines are numbered, and the rest of the species and the slab's nearest atoms follow.", "cell_ang": [[10.788, 0.0, 0.0], [-5.394, 9.343, 0.0], [0.0, 0.0, 19.0]], "atoms": ["S1 0.00 0.00 0.00", "Ru2 1.35 0.77 -1.70", "Ru3 1.37 -0.79 -3.94", "H 2.73 0.02 -0.78", "H 1.38 2.35 -0.78", "H 0.00 0.00 -2.81", "Ru 0.00 -1.55 -1.70", "Ru -1.34 0.77 -1.70", "Ru 2.69 -1.55 -6.04", "Ru 0.00 -1.55 -6.04", "Ru 1.34 0.78 -6.04", "Ru 2.74 -1.58 -1.82", "Ru 2.69 -3.10 -3.92", "Ru 4.03 -0.78 -3.92", "Ru 0.00 -3.13 -3.94", "Ru 2.71 1.57 -3.94", "Ru 4.06 0.78 -1.83", "Ru 2.71 3.12 -1.82", "Ru 0.00 1.59 -3.94", "Ru -1.38 -0.79 -3.94", "Ru 0.00 3.17 -1.81", "H -2.73 0.03 -0.78", "H -1.35 -2.37 -0.78", "H -1.39 2.35 -0.78", "H 1.35 -2.38 -0.78", "H 4.06 2.34 -0.79"]}, "run_times": ["the ground state of a slab in VASP, in PBEsol and then RPBE and then r²SCAN (81 atoms): 1,862 s on 16 vCPUs (AMD EPYC).", "a core hole of a slab in VASP, in PBEsol and then RPBE and then r²SCAN, 3 runs (81 atoms): 1,081 to 1,865 s each on 16 vCPUs (AMD EPYC)."]}